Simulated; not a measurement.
{"formula": "MnScIrO6", "space_group": "P-31c", "property": "band gap", "method": {"name": "HSE06, without phonons or spin–orbit coupling", "program": "dft", "known_error": "In our tests HSE06 and r²SCAN disagreed on which magnets are half-metals, as on Co₂MnSi and Co₂FeSi, and we have no test of one spin's gap against measurement."}, "notes": ["HSE06 exaggerates a metal's splitting of the spins, and can make a half-metal of one that really has no such gap, or no moments.", "The calculation keeps the crystal's symmetry, so it could miss a gap that needs orbitals or charges to order, or atoms to pair.", "Spin–orbit coupling, which is left out, can open a gap in a partly filled 4d or 5d shell.", "An atomic sphere holds only a third to three quarters of a 4d or 5d ion's spin.", "The remaining notes are on the crystal's structure and ground state.", "The magnetic orders were compared without spin–orbit coupling, which is strong on Ir, and can change which is lowest.", "r²SCAN+U can choose the wrong magnetic order, or give one to a crystal that really has none."], "caution": "The crystal's structure or ground state is in some doubt; see the notes after the results.", "values": {"band_gap_eV": 0.0, "gap_of_one_spin_eV": 3.15, "sizes_of_the_largest_moments_within_atomic_spheres_μB": {"Mn": 2.98, "Ir": 0.88, "O": 0.19}}, "structure": {"cell": {"a": 5.023, "c": 8.584}, "sites": [["Mn", "2b", 0, 0, 0], ["Sc", "2c", "1/3", "2/3", 0.25], ["Ir", "2d", "2/3", "1/3", 0.25], ["O", "12i", 0.0177, 0.3372, 0.6223]], "relaxed_in": "r²SCAN+U (U = 1.7 eV on Mn)", "starting_structure": "a calculated one from the Alexandria database"}, "ground_state": {"method": "r²SCAN+U", "program": "dft", "energy_above_hull_meV_per_atom": 159, "band_gap_eV": 0.0, "band_gap_with_spin_orbit_eV": 0.0, "magnetic_order": "ferrimagnetic"}, "notes_on_the_results": {"notes": ["The valence and conduction bands overlap, by at least 0.50 eV.", "It is a half-metal in HSE06: the minority spin has a gap of 3.15 eV, with the Fermi level about 0.8 eV above the gap's lower edge.", "In r²SCAN+U it is a half-metal too.", "The remaining notes are on the crystal's structure and ground state.", "The crystal comes out as a metal with its U, which suits insulators: a U favours moments, and an order of charges or orbitals that would open a gap can be missed."]}, "run_times": {"this_property": ["HSE06 single point with band energies, 2 runs (18 atoms, 81 k-points, bands at 13 k-points, spin-polarised): 52 to 99 s each on 16 vCPUs (AMD EPYC).", "PBEsol+U single point, 8 runs (18 atoms, 18 k-points, spin-polarised): 7 to 13 s each on 4 vCPUs (AMD EPYC), summing to 77 s.", "PBEsol+U search for the lowest filling of the orbitals (18 atoms, 18 k-points, spin-polarised, light settings): 13 s on 4 vCPUs (AMD EPYC).", "Together these used 46 vCPU-minutes."]}}